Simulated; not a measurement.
{"formula": "Ba2LaAlSe5", "space_group": "Cmc2_1", "property": "surface energy and band edges", "of": {"face": "(0 1 0)", "termination": "LaSe, with Se at 0.43 Å beneath it as cut"}, "method": {"name": "r²SCAN+rVV10 on a slab, with HSE06 for the band edges that are marked so", "program": "dft", "known_error": "In our tests on ten faces, ionisation energies were on average 0.4 eV off in HSE06 and 0.8 in r²SCAN, and up to 1.1 and 1.7 too low (MgO), and seven faces' affinities 0.3 and 0.4 eV off on average, and up to 0.9 and 1.2; the surface energy is untested."}, "notes": ["The band edges are the crystal's own, and leave out the face's states in the gap.", "The cut breaks 6.9 Ba–Se (3.40 to 3.74 Å) and 3.5 La–Se (2.88 Å) bonds per nm², for the two new faces together.", "The slab is bare and stoichiometric. A learned potential (PET-OMat) chose its cut and starting positions, from which r²SCAN+rVV10 relaxed it, with its middle held. A reconstruction may have been missed.", "The remaining notes are on the crystal's structure and ground state.", "The gap in r²SCAN+rVV10 is typically 20 to 30% too narrow, by our tests."], "values": {"surface_energy_J_per_m2": 0.59, "ionisation_energy_eV": 5.25, "electron_affinity_eV": 3.22, "ionisation_energy_hse06_eV": 5.53, "electron_affinity_hse06_eV": 3.08, "gap_at_face_eV": 1.58, "filled_surface_states_above_valence_top_eV": 0.45, "tensile_surface_stress_averaged_over_directions_N_per_m": 0.3, "outer_atoms_move_out_from_slab_middle_A": {"La": -0.2, "Se": 0.02}}, "structure": {"cell": {"a": 4.285, "b": 18.887, "c": 13.505}, "sites": [["Ba", "4a", 0, 0.117, 0], ["Ba", "4a", 0, 0.1254, 0.3498], ["La", "4a", 0, 0.1996, 0.654], ["Al", "4a", 0, 0.4462, 0.2682], ["Se", "4a", 0, 0.0327, 0.6739], ["Se", "4a", 0, 0.2972, 0.0055], ["Se", "4a", 0, 0.3218, 0.3133], ["Se", "4a", 0, 0.3515, 0.6737], ["Se", "4a", 0, 0.4953, 0.9201]], "relaxed_in": "r²SCAN+rVV10", "starting_structure": "a calculated one from the Alexandria database", "slab": {"atoms": 54, "thickness_A": 28.3, "surface_cell": {"a": 4.29, "b": 13.5, "gamma": 90.0}}}, "ground_state": {"method": "r²SCAN+rVV10", "program": "dft", "energy_above_hull_meV_per_atom": 26, "magnetic_order": "none"}, "notes_on_the_results": {"notes": ["Another cut of this face gives 0.57 J/m²."]}, "run_times": {"this_property": ["The learned potential PET-OMat, first guess at the structure, which DFT may not use (18 atoms): 9 s on 4 vCPUs (Intel Xeon).", "The learned potential PET-OMat, screening and relaxations of candidate slabs, 4 runs (at most 128 atoms): from 48 s (1 face) to 3.8 min (13 faces) on 16 vCPUs (Intel Xeon), summing to 8.1 min.", "r²SCAN+rVV10 relaxation in a fixed cell, 6 runs (cell with vacuum): from 49 s (54 atoms, 8 k-points, 4 steps) to 2.7 min (144 atoms, 2 k-points, 12 steps) on 16 vCPUs, summing to 11 min.", "r²SCAN+rVV10 single point, 19 runs: from 24 s (36 atoms, 10 k-points, cell with vacuum) to 19 min (72 atoms, 42 k-points, cell with vacuum) on 16 vCPUs, summing to 56 min.", "r²SCAN+rVV10 single point, 6 runs: from 33 s (36 atoms, 3 k-points, cell with vacuum) to 66 s (18 atoms, 48 k-points) on 4 vCPUs (Intel Xeon), summing to 5.2 min.", "r²SCAN+rVV10 single point with band energies, 3 runs (cell with vacuum): from 2.3 min (54 atoms, 10 k-points, bands at 21 k-points) to 22 min (144 atoms, 4 k-points, bands at 9 k-points) on 16 vCPUs (Intel Xeon), summing to 28 min.", "r²SCAN+rVV10 single point with band energies, 2 runs (18 atoms, 20 k-points, bands at 1 k-point): 32 to 35 s each on 4 vCPUs (Intel Xeon).", "HSE06 single point (18 atoms, 20 k-points): 25 s on 32 vCPUs (Intel Xeon).", "HSE06 single point, 3 runs (cell with vacuum): from 64 s (36 atoms, 3 k-points) to 4.3 min (90 atoms, 1 k-point) on 16 vCPUs (Intel Xeon), summing to 7.5 min.", "Together these used 30 vCPU-hours.", "These runs were for 7 cuts of its faces together."]}}